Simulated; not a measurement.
{"formula": "Zr2Nb4Ga3C3", "space_group": "C2/c", "property": "relaxed structure and formation energy", "method": {"name": "r²SCAN", "program": "dft", "known_error": "On alloys and other crystals with few anions or none in our tests, it missed measured formation enthalpies by 0.05 eV per atom and volumes by 1.5% on average. Its competing phases and elements may have used any of our builds. Put on one zero, their energies agreed within 0.13 meV per atom in nine of ten, but about one magnetic run in fifty ended in another state."}, "notes": ["A learned potential took the relaxation's first steps, and DFT finished it. No distortion of lower symmetry was looked for, except any that an order of spins or orbitals brings, so the crystal may be unstable against one.", "The hull is built from a list of measured and predicted phases of these elements, in the same method. Most of those were relaxed by a learned potential and then loosely by DFT, which in a few left the potential's cell as it was.", "In our tests the cohesive energies of 22 transition metals missed by 0.4 eV per atom on average, and a compound carries its elements' errors in proportion.", "The states at the Fermi level are averaged over about 0.1 eV.", "A label such as Nb1 counts that element's sites, in the structure's order.", "The formation energy is relative to ω-Zr (lower in r²SCAN than its usual form), bcc Nb, α-Ga and graphite.", "Our list of phases has no other structure of this formula, so none was compared."], "values": {"formation_energy_eV_per_atom": -0.715, "energy_above_hull_meV_per_atom": 0, "cohesive_energy_eV_per_atom": 6.42, "band_gap_eV": 0.0, "states_at_fermi_level_per_eV_per_atom": 0.31, "unenhanced_sommerfeld_coefficient_mJ_per_K2_per_mol_of_atoms": 0.73, "density_g_per_cm3": 7.32, "volume_Å3_per_atom": 15.12, "magnetic_order": "none", "dimensions_of_bonding": 3, "is_polar": false, "nearest_neighbours_Å": {"Nb–C": 2.17, "Zr–C": 2.31, "Nb–Ga": 2.82}, "neighbours": {"Zr": "3 C (2 at 2.31 and 1 at 2.33 Å), 3 Ga (1 at 2.98 and 2 at 3.00 Å), 8 Nb (4 at 3.15, 1 at 3.21 and 3 at 3.22 Å) and 1 Zr at 3.33 Å", "Nb1 and Nb2": "3 C at 2.17 to 2.20 Å, 3 Ga at 2.82 to 2.84 Å, 5 Nb at 2.99 to 3.21 Å and 4 Zr at 3.15 to 3.22 Å", "Ga1 and Ga2": "4 Nb at 2.82 to 2.84 Å, 4 Ga at 2.93 Å and 2 Zr at 2.98 to 3.00 Å", "C1 and C2": "4 Nb at 2.17 to 2.20 Å and 2 Zr at 2.31 to 2.33 Å [CNb₄Zr₂ octahedron, angles 86 to 95°]"}, "lowest_mixture_of_other_formulas": [{"formula": "Zr3Nb6C8", "space_group": "P-31m", "share_of_atoms": 0.363, "formation_energy_eV_per_atom": -0.828, "structure_is_from": "our own calculations"}, {"formula": "Zr3Ga5", "space_group": "Cmcm", "share_of_atoms": 0.274, "formation_energy_eV_per_atom": -0.673, "structure_is_from": "the Materials Project"}, {"formula": "Nb3GaC", "space_group": "Cmcm", "share_of_atoms": 0.235, "formation_energy_eV_per_atom": -0.582, "structure_is_from": "OQMD"}, {"formula": "Nb2GaC", "space_group": "P6_3/mmc", "share_of_atoms": 0.128, "formation_energy_eV_per_atom": -0.604, "structure_is_from": "the Materials Project"}], "energy_above_that_mixture_meV_per_atom": -16}, "structure": {"cell": {"a": 9.559, "b": 5.517, "c": 14.134, "beta": 103.23}, "sites": [["Zr", "8f", 0.0466, 0.0818, 0.8981], ["Nb", "8f", 0.1119, 0.4112, 0.085], ["Nb", "8f", 0.2239, 0.4192, 0.415], ["Ga", "4e", 0, 0.5194, 0.25], ["Ga", "8f", 0.1994, 0.115, 0.2516], ["C", "4c", 0.25, 0.25, 0], ["C", "8f", 0.0841, 0.2518, 0.5]], "relaxed_in": "r²SCAN", "before_relaxation": {"source": "a calculated one from the Open Quantum Materials Database", "space_group": "C2/c", "cell": {"a": 9.598, "b": 5.542, "c": 14.222, "beta": 103.19}, "sites": [["Zr", "8f", 0.0472, 0.0818, 0.899], ["Nb", "8f", 0.112, 0.4118, 0.0851], ["Nb", "8f", 0.2235, 0.4189, 0.4148], ["Ga", "4e", 0, 0.5218, 0.25], ["Ga", "8f", 0.1985, 0.1146, 0.2514], ["C", "4c", 0.25, 0.25, 0], ["C", "8f", 0.0839, 0.2516, 0.5]]}}, "notes_on_the_results": {"notes": ["Through its 3 C, Zr shares edges with 1 Zr and 2 Nb, and corners with 1 Zr (Zr–C–Zr 180°) and 8 Nb. Through its 3 C, each Nb shares edges with 1 Zr and 2 Nb, and corners with 4 Zr and 5 Nb (Nb–C–Nb 93 to 180°). That count leaves out Ga.", "The relaxed crystal is itself among the listed phases, one from OQMD.", "No lower state came from starting with parallel spins."]}, "run_times": {"relaxation_and_ground_state": ["The learned potential PET-MAD, first guess at the structure, which DFT may not use (24 atoms): 13 s on 4 vCPUs (AMD EPYC).", "r²SCAN single point, 5 runs (24 atoms): from 10 s (98 k-points, spin-polarised, light settings) to 34 s (243 k-points) on 16 vCPUs, summing to 1.7 min.", "r²SCAN relaxation (24 atoms, 120 k-points, 5 steps): 28 s on 16 vCPUs (Intel Xeon).", "r²SCAN single point with band energies (24 atoms, 144 k-points, bands at 164 k-points): 47 s on 16 vCPUs (Intel Xeon).", "Together these used 48 vCPU-minutes."]}}